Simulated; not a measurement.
{"formula": "InP", "space_group": "F-43m", "property": "point defect", "of": {"defect": "interstitial Si"}, "method": {"name": "DD-RSH-CAM supercell at one k-point, with the atoms relaxed from where r²SCAN+rVV10 left them after a search in PBEsol, and corrected for its size, with r²SCAN+rVV10's changes of energy in a larger supercell of 128 atoms", "program": "VASP 6.6.1, with our DFT code for the band gap and the permittivities, and pydefect 0.10.1 for the correction", "known_error": "This sort of defect wasn't checked systematically, but donors' levels deeper than 0.1 eV were 0.4 eV from measured ones on average, and anion vacancies' 0.2 eV; those tests had no larger supercell and no relaxation in the hybrid. This method failed a later check on impurities of many sorts, though it would have passed without the cases in Ge. It missed 6 of 24 measured levels, and we allowed at most a fifth. With each missed one put at a band edge, it was off by 19% of the gap on average, and a guess of mid-gap by 28%. That leaves out 82 more, which it hadn't settled or hadn't been run for. Of the 17 in hosts other than Ge it missed 3, and was off by 14%, against that guess's 25%."}, "notes": ["Charges from +4 to −2 were calculated, in a supercell of 54 atoms whose images lie 12.5 Å apart. There, at one mean-value k-point, away from Γ, VASP relaxed 31 defect structures with PBEsol, and then, with r²SCAN+rVV10, the best at each charge that the defect held. A relaxation stops, often at its first step in the second functional, once it is predicted to gain under 4 meV more in the first or 8 meV in the second, and that gain is counted. One that runs out of steps may have up to 50 meV left. The size correction (after Kumagai and Oba) uses a static permittivity of 12.5."], "caution": "Some of these results are doubtful; see the notes after them.", "structure": {"cell": {"a": 5.886}, "sites": [["In", "4a", 0, 0, 0], ["P", "4c", 0.25, 0.25, 0.25]], "relaxed_in": "r²SCAN+rVV10", "starting_structure": "a measured one from the Crystallography Open Database"}, "values": {"host_band_gap_eV": 1.46, "stable_charges": [2, 0], "further_charges_may_be_stable": true, "transition_levels": [{"charges": "+2/0", "above_valence_band_eV": 1.41, "below_conduction_band_eV": 0.05}]}, "ground_state": {"method": "r²SCAN+rVV10", "program": "our DFT code", "energy_above_hull_meV_per_atom": 0, "magnetic_order": "none"}, "notes_on_the_results": {"notes": ["VASP then relaxed the perfect cell and five of the defect's structures in DD-RSH-CAM, on the same lattice but without dispersion forces. The perfect cell's atoms hardly moved. The valence-band top is the perfect cell's highest level, moved by r²SCAN's step from its k-point to the true top, and the gap of 1.5 eV is DD-RSH-CAM's by our DFT code. DD-RSH-CAM's share of exact exchange falls from 100% at short range to 10% at long range, which is the inverse of the crystal's electronic permittivity, and is half way between at 0.4 Å.", "With r²SCAN+rVV10, VASP also relaxed the states that are stable or nearly so in a larger supercell, of 128 atoms whose images lie 16.6 Å apart, and corrected them likewise. That changed their energies by +0.08 eV at +2, +0.17 eV at +1 and +0.06 eV at 0. DD-RSH-CAM wasn't run in that cell, and its energies at those charges are given the same changes.", "As the Fermi level rises through the gap, the defect's charge goes from +2 to 0. (+2/0) lies 1.41 eV above the valence-band top and 0.05 eV below the conduction-band bottom. It takes more than one electron at once, but there the charge +1 lies 0.02 eV higher by a hydrogen-like estimate, so near that a negative U isn't shown. No negative state was found to be stable in the gap.", "Counting from the valence-band top, the study from r²SCAN+rVV10's energies, in HSE06's gap of 1.4 eV, has (+2/0) at 1.19 eV. That puts (+2/0) 0.22 eV below HSE06's conduction-band bottom.", "At a charge of +2, it has 4 P at 2.40 to 2.45 Å. At a charge of 0, it has 1 P at 2.27 Å and 4 In at 2.53 to 2.70 Å, and one P atom has moved 2.4 Å away from it.", "The defect's own relaxation in DD-RSH-CAM gained 0.00 eV at +2, 0.01 eV at +1, 0.02 eV at 0, 0.01 eV at −1 and 0.01 eV at −2.", "Only its likeliest places were calculated, so a lower one may have been missed. At a charge of 0 it has pushed one P so far that it may have taken that atom's site, and left that atom as the interstitial. The two may then cost less apart. Only the nearest neighbours are listed, so longer bonds may be left out.", "The functionals r²SCAN+rVV10, HSE06 and DD-RSH-CAM agree that this defect can turn positive (a donor level), and that it is stable at a charge of +2 and 0. A level counts here however deep it is, and needn't dope the crystal. Further charges may be stable in HSE06 and DD-RSH-CAM. The one level that can be compared is (+2/0): r²SCAN+rVV10, HSE06 and DD-RSH-CAM put it 84%, 92% and 97% of the way up their gaps, and differ by 13% of the gap. These results aren't independent: each hybrid starts from r²SCAN+rVV10's structures and spins and tries no other charge, and r²SCAN+rVV10 takes HSE06's band edges.", "Across a series of dopants between the atoms in this crystal, r²SCAN+rVV10, HSE06 and DD-RSH-CAM agree on the trend of the levels that all three give as values. Among 13 dopants, 31 pairs of those levels have the same charges and lie at least 5% of the gap apart in some functional, and all three put 31 of these pairs in the same order. That leaves out any level that one of them doesn't settle, on which they may agree less. On whether a dopant can turn positive, negative, both or neither anywhere in the gap, they agree for 12 of the 13 whose stable charges all three give.", "The remaining notes are on the crystal's structure and ground state.", "At its size, the gap in r²SCAN+rVV10 is typically 20 to 40% too narrow, by our tests, and can be under half the real one."]}, "run_times": {"this_property": ["Our DFT code, r²SCAN DFPT permittivity and Born charges with their ground state (2 atoms, 432 k-points, 2,000-point k-mesh for the density and further k-points of its own for the field's response): 9 s on 4 vCPUs (Intel Xeon).", "Our DFT code, RPA@r²SCAN dielectric matrix at one q-point with its ground state (2 atoms, 2×2×2 k-mesh, 458 empty bands, 150 eV screening cutoff): 2 s on 4 vCPUs (AMD EPYC).", "Our DFT code, DD-RSH-CAM single point (2 atoms, 7×7×7 k-mesh): 8 s on 16 vCPUs (AMD EPYC).", "Our DFT code, DD-RSH-CAM's screened stand-in single point with band energies (2 atoms, 7×7×7 k-mesh, bands at 2 k-points): 17 s on 16 vCPUs (AMD EPYC).", "Our DFT code, r²SCAN single point, 2 runs (2 atoms): 2 s (6×6×6 k-mesh) and 3 s (9×9×9 k-mesh) on 4 vCPUs (Intel Xeon).", "Our DFT code, r²SCAN single point with band energies, 3 runs (2 atoms): from 4 s (7×7×7 k-mesh, bands at 4 k-points) to 7 s (6×6×6 k-mesh, bands at 45 k-points) on 4 vCPUs, summing to 17 s.", "Our DFT code, HSE06 single point with band energies (2 atoms, 7×7×7 k-mesh, bands at 2 k-points): 11 s on 16 vCPUs (AMD EPYC).", "Our DFT code, r²SCAN DFPT Γ-point phonons, permittivity and Born charges with their ground state (2 atoms, 432 k-points, 2,000-point k-mesh for the density and further k-points of its own for the field's response): 14 s on 4 vCPUs (AMD EPYC).", "pydefect, finite-size charge corrections, 33 runs: 1 to 3 s each on 4 vCPUs (AMD EPYC), summing to 68 s.", "Its runs, timed or not, include those on the perfect crystal, and the semilocal search for the defect's structures."]}}